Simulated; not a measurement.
{"formula": "SrCaZnP2", "space_group": "Cmc2_1", "property": "point defect", "of": {"defect": "La on Ca's site"}, "method": {"name": "r²SCAN supercell at one k-point, searched from several starting structures in PBEsol, corrected for its size, and set against HSE06's band edges", "program": "VASP 6.6.1, with our DFT code for the band edges and the permittivity, and pydefect 0.10.1 for the correction"}, "notes": ["Charges from +1 to −1 were calculated, in a supercell of 50 atoms whose images lie 11.0 Å apart. There, at one mean-value k-point, away from Γ, VASP relaxed ten defect structures with PBEsol, and then, with r²SCAN, the best at each charge that the defect held. A relaxation stops, often at its first step in the second functional, once it is predicted to gain under 4 meV more in the first or 8 meV in the second, and that gain is counted. One that runs out of steps may have up to 50 meV left. The size correction (after Kumagai and Oba) uses a static permittivity of 15.1 to 17.3 by axis.", "Only the nearest neighbours are listed, so longer bonds may be left out."], "caution": "Some of these results are doubtful; see the notes after them.", "values": {"host_band_gap_eV": 1.0, "stable_charges": [1, 0], "transition_levels": [{"charges": "+1/0", "above_valence_band_eV": 0.97, "below_conduction_band_eV": 0.03, "kind": "shallow donor"}], "formation_energy_with_fermi_level_at_valence_band_top_eV": {"+1": -0.3, "0": 0.68}, "formation_energy_with_fermi_level_in_mid_gap_eV": 0.2, "growth_for_these_energies": {"favours_the_defect": "most", "chemical_potentials_from_elements_at_0_K_eV": {"La": -2.42, "Ca": -1.61}, "in_equilibrium_with": ["the phases into which the crystal would decompose, in its place", "solid Ca₂ZnP₂ (structure by analogy)", "solid Sr₂ZnP₂ from Alexandria", "solid LaP from the Materials Project", "solid Sr₄Zn₅₁ from the Materials Project", "solid SrZn₂P₂ from the Materials Project"]}}, "structure": {"cell": {"a": 4.075, "b": 16.369, "c": 7.348}, "sites": [["Sr", "4a", 0, 0.0315, 0], ["Ca", "4a", 0, 0.2065, 0.33], ["Zn", "4a", 0, 0.3789, 0.1061], ["P", "4a", 0, 0.171, 0.7285], ["P", "4a", 0, 0.4235, 0.7988]], "relaxed_in": "r²SCAN", "starting_structure": "a calculated one, made by putting other elements into a structure from the Materials Project or the Crystallography Open Database and relaxing it with the learned potential PET-OMat"}, "ground_state": {"method": "r²SCAN", "program": "our DFT code", "energy_above_hull_meV_per_atom": 62, "magnetic_order": "none"}, "notes_on_the_results": {"notes": ["Aligned by the mean electrostatic potential, HSE06's valence-band top lies 0.29 eV below r²SCAN's, and its conduction-band bottom 0.11 eV above r²SCAN's, whose gap is 0.60 eV with the supercell's settings. Unless it is said below, a deep level stays put while those edges move, so its depth changes by that edge's shift.", "The level (+1/0) is shallow: no deeper state of its electron was found by a search that began in PBEsol, and a hydrogen-like model with a calculated band mass of 0.54 free-electron masses binds it by roughly 0.029 eV.", "At a charge of +1, it has 5 P at 2.93 to 2.97 Å and 3 Zn at 3.29 to 3.33 Å, where Ca had 5 P at 2.95 to 2.98 Å and 3 Zn at 3.20 to 3.27 Å.", "These energies put the crystal 29 meV per atom above its competing phases of other formulas, which is within the functional's error, so it is taken as level with them, which narrows the chemical potentials' range or fixes them.", "Where La has a partly filled d or f shell, its levels are less sure, since r²SCAN misplaces such a shell. At a charge of −1 the extra electrons spread widely from each of the search's usual starting structures that settled in PBEsol, whose conduction band lies too low. So four distorted starting structures were relaxed again at a k-point where that band lies 0.29 eV higher. None gave a settled structure with those electrons localised in the gap. A DX centre isn't ruled out.", "With the Fermi level less than 0.30 eV above the valence-band top its energy is below zero, so it would form until it had pushed the Fermi level back.", "The remaining notes are on the crystal's structure and ground state.", "The crystal lies 62 meV per atom above another structure of this formula, one from OQMD in space group Cmc2_1 too but with its atoms arranged differently.", "At its size, the gap in r²SCAN is typically 20 to 40% too narrow, by our tests, and can be under half the real one."], "on_the_method": {"known_error": "Twenty donors' levels were 0.15 eV from measured ones on average, but the seven deeper than 0.1 eV were 0.4 off and the worst 1.4; formation energies were 0.5 eV off for Schottky and Frenkel pairs, nearly all in halides, and a like calculation of neutral oxygen vacancies was 0.8 eV off."}}, "run_times": {"this_property": ["Our DFT code, r²SCAN single point (10 atoms, 48 k-points): 10 s on 4 vCPUs (AMD EPYC).", "Our DFT code, HSE06 single point with band energies (10 atoms, 80 k-points, bands at 2 k-points): 1.7 min on 16 vCPUs (AMD EPYC).", "Our DFT code, r²SCAN single point with band energies (10 atoms, 80 k-points, bands at 4 k-points): 14 s on 4 vCPUs (AMD EPYC).", "Our DFT code, r²SCAN DFPT Γ-point phonons, permittivity and Born charges with their ground state (10 atoms, 120 k-points, 630-point k-mesh for the density and further k-points of its own for the field's response): 1.8 min on 16 vCPUs (AMD EPYC).", "pydefect, finite-size charge corrections, 9 runs: 2 to 3 s each on 4 vCPUs (AMD EPYC), summing to 22 s.", "Its runs, timed or not, include those on the perfect crystal, and any on an element, but not those behind its hull of competing phases."]}}